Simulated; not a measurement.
{"fragment": "SiH2I2", "formula": "SiH2I2", "face": "C49-TiSi₂(021)", "about": "Part of a network of reactions for the thermal atomic layer deposition of TiSi2 on itself. The slab was cut from the crystal at rev-vdW-DF2's lattice (a = 3.537, b = 13.585, c = 3.572 Å), and is 8.6 Å thick, with its lowest 56% of atoms held and Si outermost. In rev-vdW-DF2 it had the lowest surface energy, by only 0.1%, of 34 endings of 9 low-index faces that aren't polar, each in its smallest cell, at chemical potentials midway between those of the film's equilibria with its two neighbouring solids. In rev-vdW-DF2's tests of this slab with Cl, CO and an adatom, a finer k-mesh than the energies' moved an energy of adsorption by up to 0.010 eV (0.7%), a wider cell (where the site was the same) by 0.01 eV (0.8%), and more held layers by 0.04 eV (3.3%), where the percentages are of those energies' mean size. By rev-vdW-DF2's static energies this ending would take up more Si even at the film's Si-poor limit, so a lone fragment here binds to a face that would probably be partly covered. The solid TiSi2 of a cycle's reactions is the usual form, against which this one's static energy is -0.015 eV an atom in rev-vdW-DF2. The film is taken to be this form of the crystal, though it may grow in another, or be amorphous.", "method": "Plane-wave PAW DFT. rev-vdW-DF2 made the structures and vibrations, from starts that learned potentials proposed, and r²SCAN+rVV10, optB88-vdW and RPBE are single points on those structures. optB88-vdW is close kin to rev-vdW-DF2, so their agreement shows little, and RPBE has no dispersion, so it binds large fragments too weakly. A star marks what is adsorbed. Each fragment is alone in its cell on a clean face, where a film that grows is crowded and rough. Energies are electronic, with no zero-point energy unless they say so. The slab is Ti30Si60, with its lowest 50 atoms held, in a cell of 1.36 nm² by 27.5 Å, with a dipole correction. Its k-mesh is 2×2 shifted for structures and 3×3 for energies, which are extrapolated from a Gaussian smearing of 0.2 eV. Each energy had a search for lower electronic states. rev-vdW-DF2's also tested for a magnet, and the other methods have spin only where it found one. Free molecules and solids were relaxed in rev-vdW-DF2 too, in cells and meshes of their own, and each method has one cutoff for them and the slab. Atoms count as bonded within 1.22 times the sum of their covalent radii plus 0.1 Å, and hollows of different stacking aren't told apart. Wavenumbers are with the slab held still, so by the reduced mass the stretch of a bond to one of its atoms is too low, by up to about half where that atom is much the lighter.", "search": "The learned potential PET-MAD relaxed 112 starts, which were made by bringing the free molecule down onto the face, so a form that lies behind a barrier isn't among them. It then tried 64 changes to the lowest. Another learned potential relaxed 144 more starts. DFT relaxed 5 of the proposed structures.", "known_errors": ["Against 9 binding energies of H, O and small molecules on Ru, Rh and Ir, derived from measurements, the mean absolute error was 0.33 eV (29% of the mean size) in rev-vdW-DF2, 0.49 (43%) in r²SCAN+rVV10, 0.33 (29%) in optB88-vdW and 0.29 (25%) in RPBE. In rev-vdW-DF2, all of them were too strong. RPBE's error is mostly that of NH₃ and two alkanes, which it binds too weakly or not at all. In rev-vdW-DF2, 7 differences between them of over 0.2 eV (0.61 on average) were 25% off, and 100% had the right sign. So rev-vdW-DF2 missed our pass mark (0.2 eV and 25%, with differences under 50% off and 85% right in sign). Trends between faces are barely tested. No measured case had a halogen, a precursor or a large ligand, or was on Mo or a compound.", "A random 75 early fragments were searched again, about three times as hard and from another seed. In rev-vdW-DF2 that found a state over 0.1 eV lower (3% of a mean formation energy) in 6 of them, by at most 0.8 eV. The larger ones among them had had about 50 to 65 starts on PET-MAD, where later ones have 112."], "first_starts_that_became_something_else_on_PET-MAD": {"SiH2I* + I*": 11, "SiHI* + H* + I*": 9}, "adsorption_energy_eV": {"reaction": "SiH2I2(g) → SiH2I2*", "rev-vdW-DF2": -0.49, "r²SCAN+rVV10": -0.49, "optB88-vdW": -0.59, "RPBE": 0.23, "range": "0.82 eV, 182% of their mean size (0.10 eV without RPBE)", "signs": "differ, but only by RPBE's"}, "formation_energy_eV": {"reaction": "2 HI(g) + SiH4(g) → SiH2I2* + 2 H2(g)", "rev-vdW-DF2": -1.83, "r²SCAN+rVV10": -1.89, "optB88-vdW": -1.96, "RPBE": -1.0, "range": "0.96 eV, 57% of their mean size (0.13 eV without RPBE)", "signs": "agree"}, "desorption": {"about": "Whole, by detailed balance with an ideal gas, assuming that every collision sticks with no barrier, on 15 sites a nm². It may react sooner. The adsorbate's atoms vibrate harmonically on a rigid slab, with imaginary modes and those under 50 cm⁻¹ raised to that, which understates the entropy of what is loosely bound.", "°C": [200, 300, 400], "rev-vdW-DF2_zero_point_change_on_adsorbing_eV": 0.01, "free_energy_of_adsorption_at_10_Pa_eV": {"rev-vdW-DF2": [0.8, 1.05, 1.3], "r²SCAN+rVV10": [0.8, 1.06, 1.31], "optB88-vdW": [0.69, 0.95, 1.2]}, "log10_rate_constant_per_s": {"rev-vdW-DF2": [12.2, 12.9, 13.3], "r²SCAN+rVV10": [12.2, 12.9, 13.4], "optB88-vdW": [11.1, 12.0, 12.6], "range": [1.1, 0.9, 0.8]}, "unbound_at_this_structure_or_too_weakly_bound_for_a_rate_in": ["RPBE"]}, "in_rev-vdW-DF2": {"bonded": "no bond to the slab", "bonds_to_the_slab_Å": "none, and the nearest contact is 3.34 Å", "own_bonds_Å": {"I1–Si2": 2.45, "Si2–H3": 1.49, "Si2–H4": 1.49, "Si2–I5": 2.47}, "bader_charge_e": -0.01, "bader_charges_e": {"I1": -0.51, "Si2": 2.26, "H3": -0.63, "H4": -0.62, "I5": -0.51}, "work_function_eV": {"clean": 4.95, "with_it": 4.82}, "largest_move_of_a_slab_atom_Å": 0.02, "wavenumbers_cm-1": "8 13 15 23 26 68 81 308 366 468 628 745 881 2155 2187", "poses_and_their_eV_above_it_on_the_structures_mesh": [["no bond to the slab", 0.0], ["H to 1 Ti", 0.03]], "structure_Å": "I1 0.00 0.00 3.31; Si2 1.60 -1.86 3.39; H3 2.56 -1.71 2.26; H4 2.26 -1.85 4.72; I5 0.47 -4.03 3.13"}, "run_times": ["a search for a fragment's poses with the learned potential PET-MAD (95 atoms): 603 s on 16 vCPUs (AMD EPYC).", "relaxations with a learned potential, and not DFT (95 atoms): 10 s on one shared H100.", "rev-vdW-DF2 relaxation of a slab, 6 runs (90 to 95 atoms): 52 to 498 s each on 16 vCPUs (AMD EPYC, Intel Xeon).", "rev-vdW-DF2 single point on a slab, with a search for lower electronic states, 3 runs (90 to 95 atoms): 22 to 483 s each on 16 vCPUs (AMD EPYC, Intel Xeon).", "r²SCAN+rVV10 single point on a slab, with a search for lower electronic states, 2 runs (90 to 95 atoms): 124 to 170 s each on 16 vCPUs (AMD EPYC).", "optB88-vdW single point on a slab, with a search for lower electronic states, 2 runs (90 to 95 atoms): 66 to 68 s each on 16 vCPUs (AMD EPYC, Intel Xeon).", "RPBE single point on a slab, with a search for lower electronic states, 2 runs (90 to 95 atoms): 38 to 97 s each on 16 vCPUs (AMD EPYC, Intel Xeon).", "rev-vdW-DF2 force constants of an adsorbate by finite differences in the DFT code (95 atoms): 1,366 s on 16 vCPUs (Intel Xeon)."]}